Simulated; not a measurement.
{"formula": "Ag6Mo10O33", "space_group": "P-1", "property": "band gap under pressure", "method": {"name": "r²SCAN, from cells of slightly less and more volume with the shape and atoms relaxed, at 0 K", "program": "dft", "known_error": "In our tests of r²SCAN on nine mostly stiff crystals without moments, the gap's dE/d ln V was on average 1.0 eV from the measured one and its dE/dP 7 meV per GPa, though a soft crystal's error per GPa can be many times that."}, "notes": ["The remaining notes are on the crystal's structure and ground state.", "r²SCAN puts Cu's and Ag's filled d levels too high, so such a compound's gap is typically 0.8 to 1.5 eV too narrow, and can close."], "structure": {"cell": {"a": 7.527, "b": 8.18, "c": 11.269, "alpha": 83.68, "beta": 77.36, "gamma": 74.75}, "sites": [["Ag", "2i", 0.1606, 0.478, 0.2098], ["Ag", "2i", 0.347, 0.0146, 0.2474], ["Ag", "2i", 0.494, 0.4472, 0.7621], ["Mo", "2i", 0.0678, 0.7647, 0.5074], ["Mo", "2i", 0.1505, 0.2041, 0.97], ["Mo", "2i", 0.182, -0.0007, 0.6842], ["Mo", "2i", 0.2904, 0.797, 0.9836], ["Mo", "2i", 0.4348, 0.2281, 0.4922], ["O", "1a", 0, 0, 0], ["O", "2i", 0.0302, 0.0115, 0.3764], ["O", "2i", 0.0373, 0.6201, 0.6264], ["O", "2i", 0.0993, 0.1713, 0.7742], ["O", "2i", 0.1054, 0.6686, 0.0218], ["O", "2i", 0.1787, 0.2122, 0.1181], ["O", "2i", 0.1778, 0.6512, 0.3814], ["O", "2i", 0.1864, 0.1756, 0.5188], ["O", "2i", 0.215, 0.8273, 0.7879], ["O", "2i", 0.2574, 0.3539, 0.8887], ["O", "2i", 0.2937, 0.8242, 0.5303], ["O", "2i", 0.327, 0.8006, 0.1301], ["O", "2i", 0.3484, 0.0065, 0.9208], ["O", "2i", 0.3915, 0.3826, 0.5917], ["O", "2i", 0.4049, 0.3306, 0.3531], ["O", "2i", 0.4432, 0.0148, 0.6216], ["O", "2i", 0.4839, 0.6509, 0.9147]], "relaxed_in": "r²SCAN", "starting_structure": "a calculated one from the Materials Project"}, "values": {"gap_slope_with_pressure_meV_per_GPa": -66.9, "gap_slope_with_log_volume_eV": 3.92, "least_direct_gap_slope_with_log_volume_eV": 3.15, "hydrostatic_bulk_modulus_GPa": 58.6}, "ground_state": {"method": "r²SCAN", "program": "dft", "energy_above_hull_meV_per_atom": 15, "band_gap_eV": 2.03, "magnetic_order": "none"}, "notes_on_the_results": {"notes": ["With 2% less and more volume (steps of 0.02 in ln V), and the shape and atoms relaxed, the pressure changes by +1.29 and −1.05 GPa, which is a bulk modulus of 58.6 GPa. Each 1% of volume changes a by 0.13%, b by 0.61% and c by 0.27%, and the angles too.", "The r²SCAN gap changes by −78 meV when squeezed and by +79 meV when stretched, so dE/d ln V is 3.92 eV and dE/dP is −66.9 meV per GPa.", "The least direct gap changes by −61 meV when squeezed and by +65 meV when stretched, so its dE/d ln V is 3.15 eV and its dE/dP is −53.8 meV per GPa."]}, "run_times": {"this_property": ["r²SCAN relaxation in a fixed cell, 11 runs (49 atoms, 75 k-points): from 62 s (5 steps) to 4.8 min (7 steps) on 16 vCPUs, summing to 23 min.", "r²SCAN single point with band energies, 3 runs (49 atoms, 18 k-points, bands at 39 k-points): 20 to 29 s each on 16 vCPUs (AMD EPYC), summing to 71 s.", "Together these used 6.3 vCPU-hours."]}}